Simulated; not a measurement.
{"formula": "Li2Mg3F8", "space_group": "Cmce", "property": "relaxed structure and formation energy", "method": {"name": "r²SCAN", "program": "dft", "known_error": "On oxides and halides in our tests, it missed measured formation enthalpies by 0.07 eV per atom and volumes by 1% on average. Its competing phases and elements may have used any of our builds. Put on one zero, their energies agreed within 0.13 meV per atom in nine of ten, but about one magnetic run in fifty ended in another state."}, "notes": ["A learned potential took the relaxation's first steps, and DFT finished it. No distortion of lower symmetry was looked for, except any that an order of spins or orbitals brings, so the crystal may be unstable against one.", "The hull is built from a list of measured and predicted phases of these elements, in the same method. Most of those were relaxed by a learned potential and then loosely by DFT, which in a few left the potential's cell as it was.", "A label such as Mg1 counts that element's sites, in the structure's order.", "The formation energy is relative to bcc Li, hcp Mg and F₂ molecules.", "Our list of phases has no other structure of this formula, so none was compared.", "The gap of a halide in r²SCAN is typically 25 to 35% too narrow, by our tests."], "values": {"formation_energy_eV_per_atom": -3.579, "energy_above_hull_meV_per_atom": 52, "cohesive_energy_eV_per_atom": 4.76, "band_gap_eV": 7.93, "gap_is_direct": false, "least_direct_gap_eV": 8.02, "density_g_per_cm3": 2.78, "volume_Å3_per_atom": 10.97, "magnetic_order": "none", "dimensions_of_bonding": 3, "is_polar": false, "nearest_neighbours_Å": {"Li–F": 1.85, "Mg–F": 1.94}, "neighbours": {"Li": "4 F (1 at 1.85, 2 at 1.87 and 1 at 1.99 Å) [LiF₄ tetrahedron]", "Mg1": "6 F (4 at 1.98 and 2 at 2.01 Å) [MgF₆ octahedron, angles 82 to 98°]", "Mg2": "6 F (2 at 1.94, 2 at 1.96 and 2 at 2.09 Å) [MgF₆ octahedron, angles 80 to 102°]", "F1": "1 Li at 1.99 Å and 3 Mg (1 at 2.01 and 2 at 2.09 Å)", "F2": "1 Li at 1.85 Å and 2 Mg at 1.94 Å", "F3": "1 Li at 1.87 Å and 2 Mg at 1.96 and 1.98 Å"}, "shortest_distances_of_other_pairs_Å": {"Mg–Mg": 3.01, "Li–Li": 3.28, "Li–Mg": 3.31}, "lowest_mixture_of_other_formulas": [{"formula": "MgF2", "space_group": "P4_2/mnm", "share_of_atoms": 0.692, "formation_energy_eV_per_atom": -3.835, "structure_is_from": "the Materials Project"}, {"formula": "LiF", "space_group": "Fm-3m", "share_of_atoms": 0.308, "formation_energy_eV_per_atom": -3.171, "structure_is_from": "the Materials Project"}], "energy_above_that_mixture_meV_per_atom": 52}, "structure": {"cell": {"a": 6.018, "b": 11.446, "c": 8.284}, "sites": [["Li", "8f", 0, 0.1186, 0.3892], ["Mg", "4a", 0, 0, 0], ["Mg", "8e", 0.25, 0.3551, 0.25], ["F", "8f", 0, 0.0179, 0.7587], ["F", "8f", 0, 0.2512, 0.7563], ["F", "16g", 0.2438, 0.1156, 0.9834]], "relaxed_in": "r²SCAN", "before_relaxation": {"source": "a calculated one from the Alexandria database", "space_group": "Cmce", "cell": {"a": 6.113, "b": 11.665, "c": 8.476}, "sites": [["Li", "8f", 0, 0.1195, 0.3894], ["Mg", "4a", 0, 0, 0], ["Mg", "8e", 0.25, 0.3566, 0.25], ["F", "8f", 0, 0.0163, 0.7601], ["F", "8f", 0, 0.2488, 0.757], ["F", "16g", 0.2438, 0.1146, 0.9811]]}}, "notes_on_the_results": {"notes": ["Through its 4 F, Li shares corners with 9 Mg. Through its 6 F, each Mg shares edges with 4 Mg, and corners with 6 Li.", "No moments survive from a start with parallel spins.", "The band gap is indirect, from the zone-boundary point k = (0, 1, 0) to Γ. The least direct gap lies at Γ. Here k is in the reciprocal axes of the conventional cell."]}, "run_times": {"relaxation_and_ground_state": ["The learned potential PET-MAD, first guess at the structure, which DFT may not use (26 atoms): 9 s on 4 vCPUs (AMD EPYC).", "r²SCAN single point (26 atoms, 45 k-points, spin-polarised): 26 s on 4 vCPUs (Intel Xeon).", "r²SCAN single point (26 atoms, 144 k-points): 17 s on 16 vCPUs (Intel Xeon).", "r²SCAN relaxation (26 atoms, 45 k-points, 6 steps): 12 s on 16 vCPUs (Intel Xeon).", "r²SCAN single point with band energies (26 atoms, 45 k-points, bands at 45 k-points): 10 s on 16 vCPUs (Intel Xeon).", "r²SCAN single point with band energies (26 atoms, 45 k-points, bands at 8 k-points): 17 s on 4 vCPUs (Intel Xeon).", "Together these used 14 vCPU-minutes."]}}